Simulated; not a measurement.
{"formula": "TaCoPd", "space_group": "C2/m", "property": "relaxed structure and formation energy", "method": {"name": "r²SCAN", "program": "dft", "known_error": "On magnetic metals in our tests, it missed measured formation enthalpies by 0.08 eV per atom and volumes by 2% on average. Its competing phases and elements may have used any of our builds. Put on one zero, their energies agreed within 0.13 meV per atom in nine of ten, but about one magnetic run in fifty ended in another state."}, "notes": ["A learned potential took the relaxation's first steps, and DFT finished it. No distortion of lower symmetry was looked for, except any that an order of spins or orbitals brings, so the crystal may be unstable against one.", "The values with spin–orbit coupling rest on a further run, with no atom moved and the spins started along c. All the others leave it out.", "The hull is built from a list of measured and predicted phases of these elements, in the same method. Most of those were relaxed by a learned potential and then loosely by DFT, which in a few left the potential's cell as it was.", "In our tests the cohesive energies of 22 transition metals missed by 0.4 eV per atom on average, and a compound carries its elements' errors in proportion.", "The states at the Fermi level are averaged over about 0.1 eV.", "Our list of phases has no other structure of this formula, so none was compared.", "r²SCAN puts the magnetic metals Cr, Fe and Co too low in energy beside many of their compounds, so one that has been made can seem unstable, most of all where that element is among its competing phases. In our tests, the formation energies of CoSb, Co₂P, Zr₂Co, HfCo₂, FeGe, FeSi and Cr₃Si lay about 0.1 to 0.2 eV per atom above measured ones, but those of Pt's alloys with Cr or Fe (CrPt₃, FePt, FePt₃ and Fe₃Pt) lay about as far below.", "r²SCAN can give a metal moments that are too large, or that the real one lacks, and can choose the wrong order."], "values": {"formation_energy_eV_per_atom": -0.278, "energy_above_hull_meV_per_atom": 28, "cohesive_energy_eV_per_atom": 5.87, "band_gap_eV": 0.0, "states_at_fermi_level_per_eV_per_atom": 0.31, "unenhanced_sommerfeld_coefficient_mJ_per_K2_per_mol_of_atoms": 0.73, "density_g_per_cm3": 13.19, "volume_Å3_per_atom": 14.54, "magnetic_order": "antiferromagnetic", "kind_of_order_is_decided_in_this_method": true, "net_moment_μB_per_formula_unit": 0.0, "formation_energy_with_spin_orbit_eV_per_atom": -0.281, "band_gap_with_spin_orbit_eV": 0.0, "states_at_fermi_level_with_spin_orbit_per_eV_per_atom": 0.33, "dimensions_of_bonding": 3, "is_polar": false, "nearest_neighbours_Å": {"Co–Co": 2.47, "Ta–Co": 2.54, "Ta–Pd": 2.69}, "neighbours": {"Ta": "5 Co (2 at 2.54, 2 at 2.65 and 1 at 3.00 Å), 5 Pd (1 at 2.69, 2 at 2.70 and 2 at 2.81 Å) and 4 Ta (1 at 3.10, 2 at 3.14 and 1 at 3.48 Å)", "Co": "3 Co (2 at 2.47 and 1 at 2.75 Å), 5 Ta (2 at 2.54, 2 at 2.65 and 1 at 3.00 Å) and 3 Pd (2 at 2.75 and 1 at 2.90 Å)", "Pd": "5 Ta (1 at 2.69, 2 at 2.70 and 2 at 2.81 Å), 3 Co (2 at 2.75 and 1 at 2.90 Å) and 5 Pd (2 at 2.83, 1 at 2.90 and 2 at 3.14 Å)"}, "lowest_mixture_of_other_formulas": [{"formula": "TaCo", "space_group": "Pm-3m", "share_of_atoms": 0.444, "formation_energy_eV_per_atom": -0.207, "structure_is_from": "the Materials Project"}, {"formula": "TaPd3", "space_group": "I4/mmm", "share_of_atoms": 0.444, "formation_energy_eV_per_atom": -0.481, "structure_is_from": "the Materials Project"}, {"formula": "Co", "share_of_atoms": 0.111}], "energy_above_that_mixture_meV_per_atom": 28}, "structure": {"cell": {"a": 9.029, "b": 3.138, "c": 6.559, "beta": 110.17}, "sites": [["Ta", "4i", 0.0133, 0, 0.2417], ["Co", "4i", 0.3394, 0, 0.9537], ["Pd", "4i", 0.3306, 0, 0.3916]], "relaxed_in": "r²SCAN", "before_relaxation": {"source": "a calculated one from the Alexandria database", "space_group": "C2/m", "cell": {"a": 9.074, "b": 3.082, "c": 6.775, "beta": 111.48}, "sites": [["Ta", "4i", 0.0083, 0, 0.2325], ["Co", "4i", 0.3471, 0, 0.9509], ["Pd", "4i", 0.3324, 0, 0.3957]]}}, "notes_on_the_results": {"notes": ["The formation energy is relative to bcc Ta, ferromagnetic fcc Co (lower in r²SCAN than its usual form) and fcc Pd (ferromagnetic in r²SCAN, unlike the real metal; the moments lower that metal by about 10 meV per Pd atom)."]}, "run_times": {"relaxation_and_ground_state": ["The learned potential PET-OMat, first guess at the structure, which DFT may not use (6 atoms): 9 s on 4 vCPUs (AMD EPYC).", "r²SCAN single point, 7 runs (6 atoms): from 12 s (120 k-points, spin-polarised) to 38 s (400 k-points, spin-polarised, light settings) on 4 vCPUs (Intel Xeon), summing to 2.4 min.", "r²SCAN single point, 12 runs (spin-polarised): from 5 s (12 atoms, 200 k-points, light settings) to 34 s (12 atoms, 480 k-points) on 16 vCPUs, summing to 2.9 min.", "r²SCAN relaxation, 4 runs: from 8 s (6 atoms, 480 k-points, 8 steps) to 45 s (12 atoms, 240 k-points, spin-polarised, 7 steps) on 16 vCPUs, summing to 91 s.", "r²SCAN single point with band energies (12 atoms, 480 k-points, bands at 366 k-points, spin-polarised): 52 s on 16 vCPUs (Intel Xeon).", "r²SCAN single point with density of states (12 atoms, 120 k-points, 960-point k-mesh for the density of states, spin-polarised): 14 s on 16 vCPUs (AMD EPYC).", "r²SCAN+SOC single point with density of states (12 atoms, 120 k-points, 960-point k-mesh for the density of states): 48 s on 16 vCPUs (AMD EPYC).", "Together these used 1.8 vCPU-hours."]}}